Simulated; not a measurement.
{"formula": "Rb2Li14Pb3O14", "space_group": "Immm", "property": "point defect", "of": {"defect": "Cr on Li's site", "site": ["Li", "8l", 0, 0.3547, 0.2688]}, "method": {"name": "r²SCAN supercell at one k-point, searched from several starting structures in PBEsol, relaxed in VASP, given its energies by single points in our DFT code, corrected for its size, and set against HSE06's band edges", "program": "VASP 6.6.1 for the supercells' structures, with our DFT code for their energies, our DFT code for the band edges and the permittivity, and pydefect 0.10.1 for the correction", "known_error": "Twenty-nine levels of Ti to Cu, nearly all in tetrahedral semiconductors, were 0.2 eV from measured ones on average, but both in gaps of over 3.5 eV were 0.8 too high; formation energies were 0.5 eV off for Schottky and Frenkel pairs, nearly all in halides, and a like calculation of neutral oxygen vacancies was 0.8 eV off. All those tests but the oxygen vacancies' had VASP's energies for the supercells, and not our DFT code's. The cells weren't relaxed again in our DFT code, which would usually change the energies only slightly. A capture's relaxation and emission peak are more sensitive to that."}, "notes": ["The remaining notes are on the crystal's structure and ground state.", "The gap in r²SCAN is typically 20 to 30% too narrow, by our tests."], "caution": "Some of these results are doubtful; see the notes after them.", "structure": {"cell": {"a": 7.27, "b": 7.958, "c": 12.837}, "sites": [["Rb", "4e", 0.2671, 0, 0], ["Li", "4g", 0, 0.3421, 0], ["Li", "8l", 0, 0.3547, 0.2688], ["Li", "16o", 0.2273, 0.344, 0.1345], ["Pb", "2c", 0.5, 0.5, 0], ["Pb", "4i", 0, 0, 0.228], ["O", "4f", 0.2048, 0.5, 0], ["O", "8l", 0, 0.187, 0.3728], ["O", "8l", 0, 0.2184, 0.1289], ["O", "8m", 0.2915, 0, 0.2497]], "relaxed_in": "r²SCAN", "starting_structure": "a calculated one from the Materials Project"}, "values": {"host_band_gap_eV": 3.42, "stable_charges": [4, 3, 2, 1, 0, -2], "further_charges_may_be_stable": true, "transition_levels": [{"charges": "+4/+3", "above_valence_band_eV": 0.43, "below_conduction_band_eV": 3.0}, {"charges": "+3/+2", "above_valence_band_eV": 2.08, "below_conduction_band_eV": 1.35}, {"charges": "+2/+1", "above_valence_band_eV": 2.69, "below_conduction_band_eV": 0.74}, {"charges": "+1/0", "above_valence_band_eV": 2.71, "below_conduction_band_eV": 0.71}, {"charges": "0/-2", "above_valence_band_eV": 3.23, "below_conduction_band_eV": 0.19}], "formation_energy_with_fermi_level_at_valence_band_top_eV": {"+5": -2.28, "+4": -2.5, "+3": -2.07, "+2": 0.01, "+1": 2.7, "0": 5.41, "-1": 8.66, "-2": 11.88, "-3": 15.41}, "formation_energy_with_fermi_level_in_mid_gap_eV": 3.07, "growth_for_these_energies": {"favours_the_defect": "most", "chemical_potentials_from_elements_at_0_K_eV": {"Cr": -5.95, "Li": -2.27}, "in_equilibrium_with": ["solid Li₈PbO₆ from the Materials Project", "solid Li₂O from the Materials Project", "solid PbO from the Materials Project", "solid Rb₂CrO₄ from the Materials Project"]}, "unpaired_electrons": {"+4": 1, "+3": 2, "+2": 3, "+1": 4, "0": null, "-2": null}, "capture_of_a_carrier": {"charge_before": 2, "captures": "hole", "zero_phonon_line_eV": 2.08, "relaxation_energy_eV": 1.02, "mean_phonon_energy_meV": 60, "huang_rhys_factor": 17.0, "classical_barrier_to_nonradiative_capture_eV": 0.27, "emission_peak_if_radiative_eV": 1.05, "emission_width_at_300_K_eV": 0.64}}, "ground_state": {"method": "r²SCAN", "program": "our DFT code", "energy_above_hull_meV_per_atom": 0, "magnetic_order": "none"}, "notes_on_the_results": {"notes": ["Charges from +5 to −3 were calculated, in a supercell of 132 atoms whose images lie 10.8 Å apart. There, at one mean-value k-point, away from Γ, VASP relaxed 56 defect structures with PBEsol, and then, with r²SCAN, the best at each charge that the defect held. A relaxation stops, often at its first step in the second functional, once it is predicted to gain under 4 meV more in the first or 8 meV in the second, and that gain is counted. One that runs out of steps may have up to 50 meV left. The size correction (after Kumagai and Oba) uses a static permittivity of 8.5 to 14.4 by axis. Of the two sites on which it settled, it is on the one that is lowest at a charge of +3, by 0.04 eV in PBEsol. Its other charges were started only there, and on another site its levels may differ.", "Aligned by the mean electrostatic potential, HSE06's valence-band top lies 0.65 eV below r²SCAN's, and its conduction-band bottom 0.22 eV above r²SCAN's, whose gap is 2.55 eV with the supercell's settings. These values leave out spin–orbit coupling, which widens the ground state's gap by 0.02 eV. Unless it is said below, a deep level stays put while those edges move, so its depth changes by that edge's shift.", "The formation energies and levels are from single points in our DFT code with r²SCAN, at the same k-point, on the structures that VASP relaxed: the perfect cell's and the defect's at charges of +5, +4, +3, +2, +1, 0, −1, −2 and −3. The elements' energies are our DFT code's too, as the chemical potentials are. The structures, the spins, the orbitals that decide which states count and the relaxation that follows a capture are VASP's. So are r²SCAN's own gap and band edges above, and the energy by which the perfect crystal traps a carrier, which therefore compares only roughly with the energies here.", "The level (0/−2) takes more than one electron at once, but there the charge −1 lies 0.02 eV higher, so near that a negative U isn't shown.", "At a charge of +3, with two unpaired electrons and 91% of the atoms' spin on one Cr, it has 4 O at 1.75 to 1.82 Å, where Li had 4 O at 1.89 to 2.10 Å. At a charge of +2, with three unpaired electrons and 63% of the atoms' spin on one Cr, it has 4 O at 1.74 to 1.79 Å, where Li had 4 O at 1.89 to 2.10 Å. At a charge of +4, with one unpaired electron and 91% of the atoms' spin on one Cr, it has 4 O at 1.68 to 1.74 Å, where Li had 4 O at 1.89 to 2.10 Å. At a charge of +1, with four unpaired electrons and 57% of the atoms' spin on one Cr, it has 4 O at 1.79 to 1.82 Å, where Li had 4 O at 1.89 to 2.10 Å. At a charge of 0, with three unpaired electrons and 63% of the atoms' spin on one Cr, it has 4 O at 1.71 to 1.82 Å, where Li had 4 O at 1.89 to 2.10 Å.", "At a charge of +2 the defect can capture a hole from the valence-band top, which frees 2.08 eV. The atoms then move, by 2.1 amu^½ Å in mass-weighted distance, and give 1.02 eV to phonons, so the emission peaks at 1.05 eV. Of that relaxation, 0.29 eV is the correction for the cell's size, mostly for the ions' polarisation beyond it. The motion and its forces are only those within the cell. By the forces that set off that motion, the phonons' mean energy is 60 meV, and so the Huang–Rhys factor is 17. That makes the band 0.58 eV wide at half its height in the cold, and 0.64 eV at 300 K. The two states' parabolas cross 0.27 eV up, which is the classical barrier to capture without light. Any error in HSE06's gap passes into these energies. Stiff modes rule the phonons' mean energy, so the Huang–Rhys factor is a lower bound. This isn't the light of a transition within Cr's own d or f shells, which wasn't calculated. The hole is taken from its band's edge, though by this method it first traps itself in this crystal, by 0.61 eV, which would lower the zero-phonon line by as much. In our tests in GaN, this method's emission peaks were 0.15 to 0.9 eV too low.", "At a charge of +1, −1 and −3 at least one starting structure didn't settle, or rearranged the whole cell, and is left out. It didn't settle on every site, so a lower one may have been missed. Where Cr has a partly filled d or f shell, its levels are less sure, since r²SCAN misplaces such a shell. The spin isn't settled, since with one unpaired electron the charge of 0 lies only about 0.02 eV higher than with three; and with one unpaired electron the charge of −2 lies only about 0.09 eV higher than with three. That near the conduction-band bottom, and at so high a charge, (0/−2) may not lie in the gap at all, given the error of the correction for the cell's size.", "O₂ is taken as no richer than at 1000 K and 1 bar, and all else is at 0 K. With the Fermi level less than 0.69 eV above the valence-band top its energy is below zero, so it would form until it had pushed the Fermi level back.", "At a charge of +5 and −3, where it isn't stable, the last carriers may be the band's own, which only so small a cell holds near the defect. The size correction reaches 4.6 eV, so the energy at a charge of +5, +4 and +3 is less sure. The level (+4/+3) lies inside r²SCAN's own valence band, and would leave the gap if it moved with that edge to HSE06's. The level (0/−2) lies inside r²SCAN's own conduction band, and would leave the gap if it moved with that edge to HSE06's. By this method, the last hole at a charge of +4 is bound hardly more deeply, if at all, than one that traps itself in the perfect crystal, which gains 0.61 eV with its self-interaction avoided. So it may belong or pass to the host, and that charge may not be stable. By this method, the last electron at a charge of −2 is bound hardly more deeply, if at all, than one that traps itself in the perfect crystal, which gains 0.41 eV with its self-interaction avoided. So it may belong or pass to the host, and that charge may not be stable. The charge +1 is stable by only 0.01 eV, which is within this method's error, so it may not be stable at all. Its structure at a charge of −2 isn't described here, and may differ by bonds that are broken or made. Only the nearest neighbours are listed, so longer bonds may be left out. In such a compound of Pb, HSE06's gap may be too wide as well as too narrow, and the levels' depths err with it. The edges' error also passes into the formation energies of charged states, and of those with a shallow or localised carrier."]}, "run_times": {"this_property": ["Our DFT code, r²SCAN single point (33 atoms, 32 k-points): 19 s on 4 vCPUs (AMD EPYC).", "Our DFT code, HSE06 single point with band energies (33 atoms, 32 k-points, bands at 2 k-points): 2.3 min on 16 vCPUs (AMD EPYC).", "Our DFT code, r²SCAN single point with band energies (33 atoms, 4×4×4 k-mesh, bands at 4 k-points): 7 s on 16 vCPUs (AMD EPYC).", "Our DFT code, r²SCAN DFPT Γ-point phonons, permittivity and Born charges with their ground state (33 atoms, 48 k-points, further k-points of its own for the field's response): 89 s on 16 vCPUs (AMD EPYC).", "pydefect, finite-size charge corrections, 59 runs: 2 to 4 s each on 4 vCPUs, summing to 2.5 min.", "Our DFT code, r²SCAN single point, 10 runs (132 atoms, 1 k-point): from 34 s to 2.4 min (spin-polarised, charged cell) on 4 vCPUs (Intel Xeon), summing to 17 min.", "Its runs, timed or not, include those on the perfect crystal, and any on an element, but not those behind its hull of competing phases."]}}